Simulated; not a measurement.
{"material": "amorphous Si₃₄Al₂₃B₂₂Li₂₁ oxide", "family": "silicate glasses and oxynitrides", "design": {"base": "Si", "second": "Al", "second_percent": 23, "third": "Li", "third_percent": 21, "fourth": "B", "fourth_percent": 22, "nitrogen": 0}, "nominal_atomic_percent": {"Al": 9.35, "B": 8.94, "Li": 8.54, "O": 59.35, "Si": 13.82}, "method": "One cell of this glass, which learned potentials quenched from the melt and DFT then relaxed. One cell's values scatter about the glass's. Springs kept the hot anions from pairing. So fast a quench leaves more disorder than a real glass has, and the composition may really crystallise or unmix. VASP then calculated the cells in r²SCAN+rVV10 at one k-point, without spin. A cell counts as relaxed if no force is over 0.15 eV/Å. A learned potential proposes how the ions follow a strain or a field, and directions in which it slides are pinned. That can leave one cell's modulus a fifth too high. The moduli are Voigt's averages, an upper bound. Neighbours are counted within 1.32 times the cation's usual distance to its three nearest anions, and their means are over the cations. The mean bond length averages each kind of bond's median. The formation energy is from the elements' crystals and molecules, whose runs had their own cutoff and k-meshes, with no correction. The electrons' responses are plain r²SCAN's. The spectrum is of independent electrons on a finer mesh, with the empty bands raised by HSE06's shift. Tauc's line is fitted where α is 30,000 to 200,000 per cm, and no gap is given where it ends well below the cells' lowest transitions. The index is at 633 nm, from ε∞ in a finite field, with that spectrum's dispersion.", "check_against_measurements": {"summary": "Against measurements on dense films and bulk glasses of oxides and oxynitrides, this method's mean error, and its root-mean-square error in a change, were: density 1% low and 5% (45 cases); Young's modulus 18% low and 21% (29 cases); index 1% high and 3% (34 cases); dielectric constant κ 3% low and 37% (76 cases); Tauc gap 13% low and 23% (31 cases, and 1 with no value). Over amorphous materials of all sorts, they were 1% high and 2% for 50 bond lengths, and 1% high and 13% for 53 coordination numbers. No formation energy or thermal conductivity was compared.", "properties": {"density": {"bar": "met", "least_change_taken_as_resolved": "12%"}, "Young's modulus": {"bar": "missed, with an error in a change of 21% (23% among films), against a bar of 11% and 64% for predicting no change", "least_change_taken_as_resolved": "26%"}, "refractive index": {"bar": "missed, with an error in a change of 4.1% among films, against a bar of 3.5% and 19% for predicting no change", "least_change_taken_as_resolved": "7%"}, "dielectric constant κ": {"bar": "missed, with an error in a change of 37% (45% among films), against a bar of 15% and 90% for predicting no change", "least_change_taken_as_resolved": "57%"}, "Tauc gap": {"bar": "missed, with an error in a change of 23%, against a bar of 9% and 39% for predicting no change", "least_change_taken_as_resolved": "26%"}, "mean bond length": {"bar": "missed, with an error in a change of 2.7% among films, against a bar of 2% and 22% for predicting no change", "least_change_taken_as_resolved": "4%"}, "mean coordination number": {"bar": "missed, with an error in a change of 13% (15% among films), against a bar of 10% and 69% for predicting no change", "least_change_taken_as_resolved": "17%"}}}, "atoms_in_the_cell": {"Al": 10, "B": 9, "Li": 9, "O": 61, "Si": 14}, "density_g_per_cm3": 2.446, "youngs_modulus_gpa": 72.368, "mean_coordination": 3.833, "mean_bond_length_angstrom": 1.703, "formation_energy_ev_per_atom": -2.869, "static_dielectric_constant": 6.475, "refractive_index": 1.548, "tauc_gap_ev": 6.77, "bulk_modulus_gpa": 44.535, "shear_modulus_gpa": 29.438, "electronic_dielectric_constant": 2.367, "hse06_gap_between_levels_at_gamma_ev": 6.257, "failures": [], "structure_from_the_learned_potential": {"cubic_cell_side_angstrom": 10.686, "positions_angstrom": {"Al": [[7.725, 6.094, 2.798], [0.389, 9.692, 4.146], [4.882, 5.263, 10.131], [3.799, 10.619, 0.851], [10.179, 2.047, 2.999], [2.423, 5.634, 2.155], [4.881, 5.031, 4.24], [1.869, 0.381, 6.81], [6.866, 4.037, 8.006], [10.585, 9.947, 9.144]], "B": [[2.845, 1.422, 9.379], [2.022, 3.143, 2.859], [7.732, 1.96, 4.347], [3.049, 8.983, 5.134], [4.411, 4.09, 6.563], [2.364, 5.407, 7.149], [7.834, 4.845, 10.458], [10.053, 0.134, 6.692], [8.351, 10.224, 10.62]], "Li": [[7.74, 9.405, 7.942], [2.897, 9.291, 8.756], [8.169, 9.339, 2.875], [8.456, 7.876, 0.301], [5.006, 10.357, 6.263], [9.064, 3.961, 5.358], [1.908, 6.821, 4.398], [3.501, 2.936, 0.764], [6.394, 1.103, 9.136]], "O": [[10.599, 7.456, 6.104], [3.175, 2.496, 3.308], [5.138, 6.958, 10.446], [8.934, 2.534, 4.128], [1.546, 4.46, 7.695], [5.993, 4.109, 3.249], [2.655, 1.692, 5.904], [0.067, 7.13, 0.303], [0.364, 10.446, 0.061], [8.103, 9.606, 1.064], [5.168, 3.828, 7.604], [6.615, 0.103, 7.287], [2.766, 0.501, 8.397], [0.987, 8.712, 8.432], [7.881, 4.917, 6.88], [1.989, 2.517, 9.46], [0.433, 8.799, 2.225], [1.917, 8.776, 4.401], [10.392, 6.463, 8.432], [9.454, 8.937, 4.33], [0.606, 4.686, 10.117], [5.092, 0.46, 1.884], [6.251, 9.505, 3.622], [4.494, 3.448, 5.292], [7.226, 1.093, 3.419], [7.368, 2.392, 8.11], [3.773, 1.3, 10.391], [9.547, 2.137, 1.418], [4.454, 8.425, 2.033], [8.03, 0.885, 10.313], [3.068, 9.721, 6.282], [2.198, 3.935, 1.758], [7.042, 2.193, 5.518], [7.869, 7.494, 6.066], [2.828, 6.747, 0.896], [6.228, 6.952, 3.2], [5.82, 5.788, 5.519], [0.212, 0.435, 7.851], [8.702, 5.931, 10.211], [0.083, 0.338, 2.898], [6.601, 4.857, 9.583], [2.343, 10.647, 1.784], [3.689, 9.168, 10.483], [9.307, 9.507, 6.903], [8.877, 9.509, 9.514], [0.848, 2.985, 3.479], [4.864, 4.221, 0.87], [4.254, 8.377, 4.71], [8.484, 3.601, 10.269], [3.3, 4.816, 9.535], [8.255, 5.507, 4.375], [3.487, 5.089, 6.498], [0.423, 10.673, 5.648], [0.863, 6.282, 2.777], [9.07, 1.117, 6.466], [2.08, 6.744, 7.14], [4.783, 0.846, 4.527], [9.01, 7.117, 2.188], [6.844, 2.515, 1.219], [7.352, 5.05, 1.302], [3.429, 5.722, 3.596]], "Si": [[0.82, 10.284, 1.565], [9.245, 8.323, 5.799], [4.017, 7.772, 0.584], [1.884, 4.111, 9.264], [0.656, 7.405, 7.558], [10.308, 5.957, 9.951], [3.69, 2.059, 4.775], [10.611, 7.265, 1.926], [6.19, 3.897, 1.695], [5.251, 8.214, 3.412], [8.287, 2.265, 0.484], [5.784, 0.362, 3.293], [7.403, 5.935, 5.708], [7.527, 1.374, 6.865]]}}, "structure_relaxed_by_dft": {"cubic_cell_side_angstrom": 10.689, "positions_angstrom": {"Al": [[7.724, 6.094, 2.794], [0.389, 9.705, 4.141], [4.89, 5.261, 10.138], [3.817, 10.626, 0.842], [10.187, 2.056, 3.004], [2.42, 5.651, 2.152], [4.886, 5.032, 4.238], [1.861, 0.392, 6.813], [6.868, 4.028, 8.009], [10.582, 9.949, 9.147]], "B": [[2.856, 1.434, 9.382], [2.024, 3.154, 2.859], [7.732, 1.967, 4.351], [3.041, 8.989, 5.143], [4.412, 4.08, 6.564], [2.377, 5.412, 7.158], [7.829, 4.851, 10.461], [10.051, 0.133, 6.691], [8.351, 10.216, 10.626]], "Li": [[7.736, 9.395, 7.934], [2.913, 9.302, 8.738], [8.17, 9.334, 2.881], [8.435, 7.861, 0.289], [4.997, 10.35, 6.264], [9.085, 3.968, 5.367], [1.912, 6.825, 4.4], [3.487, 2.935, 0.744], [6.387, 1.094, 9.148]], "O": [[10.609, 7.456, 6.101], [3.17, 2.484, 3.302], [5.15, 6.948, 10.489], [8.934, 2.544, 4.121], [1.552, 4.467, 7.704], [5.986, 4.091, 3.252], [2.653, 1.693, 5.901], [0.06, 7.15, 0.303], [0.349, 10.458, 0.059], [8.084, 9.596, 1.065], [5.176, 3.802, 7.597], [6.604, 0.1, 7.285], [2.759, 0.519, 8.395], [0.989, 8.725, 8.433], [7.884, 4.905, 6.878], [2.009, 2.536, 9.495], [0.419, 8.817, 2.227], [1.914, 8.791, 4.392], [10.395, 6.479, 8.438], [9.459, 8.945, 4.33], [0.607, 4.7, 10.126], [5.106, 0.451, 1.882], [6.248, 9.493, 3.634], [4.486, 3.449, 5.28], [7.231, 1.079, 3.437], [7.371, 2.384, 8.12], [3.797, 1.299, 10.385], [9.571, 2.143, 1.416], [4.444, 8.422, 2.051], [8.049, 0.882, 10.32], [3.052, 9.719, 6.3], [2.207, 3.952, 1.759], [7.041, 2.207, 5.523], [7.877, 7.485, 6.06], [2.81, 6.767, 0.892], [6.22, 6.935, 3.206], [5.819, 5.782, 5.525], [0.204, 0.436, 7.854], [8.703, 5.936, 10.223], [0.102, 0.355, 2.899], [6.6, 4.864, 9.578], [2.352, 10.647, 1.761], [3.714, 9.173, 10.483], [9.311, 9.502, 6.906], [8.878, 9.5, 9.518], [0.845, 3.004, 3.478], [4.874, 4.198, 0.855], [4.25, 8.376, 4.728], [8.479, 3.603, 10.272], [3.303, 4.846, 9.531], [8.254, 5.498, 4.37], [3.495, 5.084, 6.503], [0.422, 10.677, 5.648], [0.864, 6.298, 2.778], [9.058, 1.105, 6.457], [2.088, 6.751, 7.15], [4.781, 0.838, 4.524], [9.009, 7.118, 2.195], [6.869, 2.508, 1.235], [7.347, 5.05, 1.303], [3.44, 5.726, 3.583]], "Si": [[0.823, 10.296, 1.56], [9.25, 8.321, 5.798], [4.019, 7.778, 0.597], [1.887, 4.127, 9.274], [0.662, 7.414, 7.559], [10.308, 5.97, 9.956], [3.692, 2.058, 4.771], [10.607, 7.279, 1.928], [6.194, 3.885, 1.697], [5.245, 8.201, 3.428], [8.306, 2.264, 0.483], [5.79, 0.349, 3.297], [7.405, 5.927, 5.707], [7.52, 1.376, 6.865]]}}, "run_times": ["melt and quench on the learned potential PET-MAD-S 1.6 (with VASP's single points, to correct its pressure), 6 runs (99 to 103 atoms): 6,355 to 7,260 s each on 4 vCPUs (AMD EPYC, Intel Xeon).", "r²SCAN+rVV10 relaxation in VASP, 6 runs (99 to 103 atoms): 197 to 333 s each on 16 vCPUs (AMD EPYC).", "r²SCAN response to a field in VASP, 4 runs (99 to 103 atoms): 1,161 to 3,695 s each on 16 vCPUs (AMD EPYC).", "r²SCAN+rVV10 force constants in VASP, 4 runs (99 to 103 atoms): 403 to 644 s each on 16 vCPUs (AMD EPYC, Intel Xeon).", "r²SCAN+rVV10 elastic constants in VASP, 6 runs (99 to 103 atoms): 597 to 985 s each on 16 vCPUs (AMD EPYC, Intel Xeon).", "HSE06 levels in VASP, 4 runs (99 to 103 atoms): 110 to 113 s each on 16 vCPUs (AMD EPYC, Intel Xeon).", "r²SCAN optical spectrum in VASP, 4 runs (99 to 103 atoms): 379 to 592 s each on 16 vCPUs (AMD EPYC, Intel Xeon).", "r²SCAN response to a field in VASP (again, by damped steps, as the Born charges had missed their sum rule) (103 atoms): 1,988 s on 16 vCPUs (AMD EPYC)."]}